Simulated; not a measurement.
{"formula": "ScCu5Zn2", "space_group": "P4/mmm", "property": "electric field gradients and quadrupole couplings", "method": {"name": "r²SCAN", "program": "dft", "known_error": "In our tests on 74 crystals, 83 quadrupole couplings of various elements lay typically 10% from the measured ones, and within 25% four times in five, though small ones can be far off."}, "notes": ["The gradients are for atoms at rest. Vzz is the tensor's principal value of largest size. A coupling is the size of eQVzz/h, for the isotope's tabulated quadrupole moment Q (Stone, IAEA, INDC(NDS)-0833, 2021). A site's number counts its element's sites in the structure's order."], "caution": "Some of these results are doubtful; see the notes after them.", "values": {"sites": {"Sc": {"Vzz_1e21_V_per_m2": -0.53, "asymmetry": 0.0, "isotope": "45Sc", "quadrupole_coupling_size_MHz": 2.82, "highest_NQR_line_MHz": 0.603}, "Cu1": {"Vzz_1e21_V_per_m2": 1.57, "asymmetry": 0.0, "Vzz_axis": "along c", "isotope": "63Cu", "quadrupole_coupling_size_MHz": 8.36, "highest_NQR_line_MHz": 4.18}, "Cu2": {"Vzz_1e21_V_per_m2": 1.85, "asymmetry": 0.85, "Vzz_axis": "at right angles to c", "isotope": "63Cu", "quadrupole_coupling_size_MHz": 9.85, "highest_NQR_line_MHz": 5.48}, "Zn1": {"Vzz_1e21_V_per_m2": -1.84, "asymmetry": 0.0, "isotope": "67Zn", "quadrupole_coupling_size_MHz": 5.43, "highest_NQR_line_MHz": 1.63}, "Zn2": {"Vzz_1e21_V_per_m2": 2.27, "asymmetry": 0.0, "isotope": "67Zn", "quadrupole_coupling_size_MHz": 6.69, "highest_NQR_line_MHz": 2.01}}}, "structure": {"cell": {"a": 4.23, "c": 5.935}, "sites": [["Sc", "1a", 0, 0, 0], ["Cu", "1d", 0.5, 0.5, 0.5], ["Cu", "4i", 0, 0.5, 0.274], ["Zn", "1b", 0, 0, 0.5], ["Zn", "1c", 0.5, 0.5, 0]], "relaxed_in": "r²SCAN", "starting_structure": "a calculated one from the Open Quantum Materials Database"}, "ground_state": {"method": "r²SCAN", "program": "dft", "energy_above_hull_meV_per_atom": 105, "magnetic_order": "none"}, "notes_on_the_results": {"notes": ["By Löwdin's projections, Cu1's d orbitals hold 9.81 electrons, and dxy + dx²−y² − (dxz + dyz)/2 − dz² is 0.00, with z along the axis of Vzz; Cu2's d orbitals hold 9.77 electrons, and dxy + dx²−y² − (dxz + dyz)/2 − dz² is +0.03, with z along the axis of Vzz. These counts move charge from anions to cations, so they compare only between sites with like neighbours, and to about 0.03 electron. A positive imbalance makes Vzz more positive, but uneven p orbitals, which aren't counted, often outweigh it.", "At Sc, Zn1 and Zn2, a coarser mesh of k-points may change the gradient by up to a quarter, or by 0.04 × 10²¹ V/m² where it is small.", "Where the asymmetry is near 1, Vzz's sign and axis say little."]}, "run_times": {"this_property": ["r²SCAN single point with electric field gradients (8 atoms, 3,600 k-points): 16 s on 16 vCPUs (Intel Xeon).", "r²SCAN single point with electric field gradients (8 atoms, 1,694 k-points): 88 s on 4 vCPUs (Intel Xeon).", "r²SCAN single point (8 atoms, 810 k-points): 46 s on 4 vCPUs (Intel Xeon).", "Together these used 13 vCPU-minutes."]}}